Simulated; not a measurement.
{"material": "amorphous Co₇₄Fe₁₁Y₁₀B₅", "nominal_atomic_percent": {"B": 5.0, "Co": 74.0, "Fe": 11.0, "Y": 10.0}, "how_its_cells_were_made": "The learned potential PET-OMat-S 1.0 cooled 4 melts of about 100 atoms (starting temperature 3100 to 3700 K) at 86 to 100 K/ps, with its pressure corrected to DFT's, to 45% of their starting temperature, and then to 300 K in a few ps. VASP, in r²SCAN at one k-point, with collinear spin from a ferromagnetic start, then relaxed each glass's atoms and volume at 0 K. So fast a quench leaves more disorder than a real glass has, and the composition may really crystallise or unmix.", "cell": "Number 3 of 4. One cell's values scatter about the glass's.", "atoms_in_the_cell": {"B": 5, "Co": 73, "Fe": 11, "Y": 10}, "structure": {"method": "A learned potential's quench, relaxed in r²SCAN by VASP.", "cubic_cell_side_angstrom": 10.754, "positions_angstrom": {"B": [[9.26, 9.41, 7.47], [1.69, 9.05, 6.98], [1.82, 4.47, 5.42], [4.59, 4.57, 9.17], [9.83, 3.52, 5.72]], "Co": [[10.01, 5.77, 2.02], [2.73, 7.95, 1.03], [5.65, 10.33, 10.03], [7.33, 6.62, 8.03], [2.08, 9.63, 5.05], [3.99, 0.4, 8.49], [1.78, 0.22, 7.29], [6.81, 4.12, 8.43], [8.79, 2.46, 9.63], [10.59, 1.53, 5.68], [6.33, 8.84, 3.41], [6.65, 1.55, 8.79], [9.15, 9.48, 0.33], [5.1, 8.28, 8.29], [5.23, 3.51, 5.15], [8.62, 8.75, 2.78], [10.35, 1.11, 8.02], [0.71, 7.57, 5.9], [4.69, 2.64, 2.82], [8.33, 0.33, 6.58], [0.35, 2.94, 9.29], [0.87, 3.31, 6.84], [2.75, 9.03, 8.92], [1.63, 5.7, 7.18], [4.57, 9.37, 2.0], [2.01, 9.45, 2.57], [5.68, 0.77, 1.69], [0.88, 7.6, 8.21], [9.49, 6.85, 4.06], [8.66, 7.3, 0.87], [2.5, 4.35, 8.94], [6.99, 3.09, 3.3], [9.25, 0.15, 4.28], [9.67, 4.28, 0.17], [7.58, 0.78, 0.2], [4.74, 8.06, 10.7], [9.39, 4.37, 3.86], [7.93, 0.19, 2.38], [5.71, 6.12, 9.72], [10.24, 0.78, 10.51], [3.29, 10.19, 0.23], [10.38, 10.37, 2.13], [3.3, 4.31, 3.93], [1.71, 0.64, 9.67], [1.52, 0.79, 1.32], [6.44, 2.28, 6.59], [1.32, 3.07, 0.49], [6.83, 9.29, 1.11], [5.55, 4.93, 3.07], [8.41, 2.3, 4.88], [6.99, 6.82, 3.65], [2.39, 2.25, 8.21], [4.69, 2.93, 7.98], [8.02, 5.78, 10.15], [9.35, 7.95, 9.06], [10.63, 9.96, 6.22], [1.0, 4.43, 2.27], [7.84, 5.14, 2.33], [3.37, 6.53, 8.92], [7.41, 8.82, 7.41], [0.06, 7.94, 1.9], [10.72, 5.35, 5.5], [2.33, 2.55, 2.63], [4.69, 6.18, 4.98], [5.99, 10.56, 7.44], [3.46, 0.51, 2.79], [4.07, 8.85, 4.3], [8.38, 10.52, 9.01], [3.85, 9.72, 6.65], [0.99, 0.64, 3.8], [9.29, 7.46, 6.58], [0.77, 3.25, 4.3], [4.56, 7.13, 2.73]], "Fe": [[8.64, 2.58, 7.28], [0.16, 9.73, 8.73], [7.07, 8.26, 9.81], [6.36, 6.76, 1.22], [8.19, 8.98, 5.13], [10.72, 8.95, 4.06], [0.93, 9.4, 0.25], [5.77, 8.11, 5.83], [3.21, 7.46, 6.63], [5.18, 5.92, 7.37], [3.52, 4.5, 6.54]], "Y": [[7.45, 5.08, 5.67], [9.72, 2.34, 2.09], [0.81, 6.28, 10.5], [3.06, 1.76, 5.47], [6.68, 3.55, 0.42], [1.96, 6.71, 3.76], [6.05, 0.44, 4.58], [3.63, 5.18, 0.95], [9.77, 5.06, 8.09], [3.89, 2.07, 10.72]]}}, "density": {"method": "The volume that VASP's r²SCAN gave after the learned potential's quench.", "known_error": "Against 31 measured amorphous metals it was 3% high on average, and its root-mean-square error in a change was 9%.", "g_per_cm3": 7.82}}